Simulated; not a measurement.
{"formula": "KPbBiSe3", "space_group": "P2_1/m", "property": "refractive index and optical absorption", "method": {"name": "r²SCAN with spin–orbit coupling, by independent particles, with the shift that would give HSE06's gap without the coupling, and without excitons, local fields or phonons", "program": "dft", "known_error": "In our tests it missed 15 measured gaps of compounds of Tl, Pb or Bi by 0.4 eV on average, mostly too low, and eight refractive indices were 4% too high."}, "notes": ["Each transition is smeared by 0.1 eV, which limits how well an onset is placed.", "The remaining notes are on the crystal's structure and ground state.", "The ground state's two gaps alone don't show whether spin–orbit coupling has inverted the bands.", "Without spin–orbit coupling, the gap in r²SCAN+rVV10 of a compound of Pb, Bi or Po can be far wider than the real one, as it is in PbTe and Bi₂Te₃.", "With spin–orbit coupling a gap in r²SCAN+rVV10 is usually too narrow, unless the bands are inverted, so it needn't be nearer the real one than the gap without."], "structure": {"cell": {"a": 7.968, "b": 4.275, "c": 10.51, "beta": 92.93}, "sites": [["K", "2e", 0.0828, 0.25, 0.1685], ["Pb", "2e", 0.7491, 0.25, 0.4943], ["Bi", "2e", 0.4171, 0.25, 0.8331], ["Se", "2e", 0.113, 0.25, 0.6605], ["Se", "2e", 0.4417, 0.25, 0.326], ["Se", "2e", 0.7193, 0.25, 0.0082]], "relaxed_in": "r²SCAN+rVV10", "starting_structure": "a calculated one from the Alexandria database"}, "values": {"refractive_index_at_long_wavelengths": 3.52, "electronic_permittivity": 12.4, "refractive_index_at_589_nm": 4.29, "refractive_index_at_589_nm_by_polarisation": {"at 21° from a": 4.0, "along b": 4.47, "at 18° from c": 4.39}, "birefringence_at_long_wavelengths": 0.297, "birefringence_at_589_nm": 0.474, "abbe_number": null, "onset_of_direct_absorption_at_1_per_μm_eV": 1.15, "onset_above_band_gap_eV": 0.25, "onset_of_direct_absorption_at_10_per_μm_eV": 1.61, "direct_absorption_at_589_nm_per_μm": 24, "efficiency_of_an_ideal_solar_cell_0.5_μm_thick_by_direct_absorption_percent": 23.5}, "ground_state": {"method": "r²SCAN+rVV10", "program": "dft", "energy_above_hull_meV_per_atom": 8, "magnetic_order": "none"}, "notes_on_the_results": {"notes": ["Every transition is moved up by 0.23 eV, which without the coupling would make the least direct gap 1.72 eV, as in HSE06. The coupling narrows r²SCAN's least direct gap by 0.58 eV, to 0.92 eV, which the shift makes 1.14 eV. It narrows r²SCAN's band gap by 0.55 eV, and the same change turns the 1.46 eV in HSE06 into 0.91 eV.", "The polarisations' onsets lie close together: their spread, from where one reaches 1 per μm to where all do, is 0.02 eV.", "Up to 8 eV, the mean ε₂, smoothed by 0.1 eV, has a peak of 16 at 3.5 eV.", "Light of 589 nm lies above the direct gap, so the index there is the real part of a complex one, which we haven't tested and which can change fast with the wavelength. The mean index doesn't rise from 656 nm to 486, where it is 4.16 and 4.08, so it has no Abbe number.", "Sunlight (AM1.5G) offers 52.1 mA/cm² above the band gap of 0.91 eV, of which a film 500 nm thick on a mirror, with no reflection at its front, absorbs 41.5 by direct transitions. With only the radiative loss of a perfect absorber with that gap, a film's efficiency would be 23.5%.", "Without the coupling, by the same functional and shift, absorption would reach 1 per μm at 1.83 eV, which is 0.37 eV above its band gap of 1.46 eV; the spread between polarisations would be 0.23 eV; at 589 nm the absorption would be 3.4 per μm and the index 4.19; a film's efficiency would be 20.3%."]}, "run_times": {"this_property": ["r²SCAN single point, 2 runs (12 atoms): 13 s (30 k-points) and 15 s (120 k-points) on 4 vCPUs (AMD EPYC).", "r²SCAN single point with band energies, 2 runs (12 atoms, 30 k-points): 9 s (bands at 45 k-points) and 16 s (bands at 69 k-points) on 16 vCPUs (Intel Xeon).", "r²SCAN single point with band energies (12 atoms, 30 k-points, bands at 39 k-points): 16 s on 4 vCPUs (AMD EPYC).", "HSE06 single point with band energies (12 atoms, 48 k-points, bands at 6 k-points): 62 s on 16 vCPUs (Intel Xeon).", "r²SCAN+SOC single point with band energies (12 atoms, 30 k-points, with a search for the band edges over many further k-points): 12 s on 16 vCPUs (AMD EPYC).", "r²SCAN+SOC single point with independent-particle optics (12 atoms, 96 k-points, 768-point k-mesh for the optics, 298 bands): 19 min on 16 vCPUs (Intel Xeon).", "r²SCAN single point with independent-particle optics (12 atoms, 96 k-points, 768-point k-mesh for the optics, 149 bands): 69 s on 16 vCPUs (Intel Xeon).", "r²SCAN single point with independent-particle optics (12 atoms, 48 k-points, 24-point k-mesh for the optics, 149 bands, k·p interpolation between the k-points): 62 s on 4 vCPUs (AMD EPYC).", "Together these used 5.8 vCPU-hours."]}}